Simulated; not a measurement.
{"title": "SiH₂* → SiH* + H*, bridging the two atoms of one dimer (Si and Si) on Si(001)-2×1, strained by −3.0% in its plane", "sort": "decomposition of an adsorbed fragment", "process": "epitaxy on Si from the vapour, or its doping, pretreatment or contamination", "equation": "SiH₂* → SiH* + H*", "surface": "Si(001)-2×1, strained by −3.0% in its plane: rows of dimers, eight to a cell. It is clean but for the reacting site. The site is the two atoms of one dimer (Si and Si), which the group bridges. In the equation, * marks a group on the surface.", "series": [{"series": "decomposition of an adsorbed fragment, as the strain changes (reaction: SiH₂* → SiH* + H*; crystal: Si; face: (001)-2×1; cover of the other sites: none; bridging the two atoms of one dimer (Si and Si))", "what_changes": "the strain", "here": "strained by −3.0% in its plane"}, {"series": "decomposition of an adsorbed fragment, as the crystal changes (reaction: SiH₂* → SiH* + H*; face: (001)-2×1; cover of the other sites: none; site: the two atoms of one dimer, bridged; strain: strained by −3.0% in its plane)", "what_changes": "the crystal", "here": "Si, bridging the two atoms of one dimer (Si and Si)"}, {"series": "decomposition of an adsorbed fragment, as the site changes (reaction: SiH₂* → SiH* + H*; crystal: Si; face: (001)-2×1; cover of the other sites: none; strain: strained by −3.0% in its plane)", "what_changes": "the site", "here": "bridging the two atoms of one dimer (Si and Si)"}], "method": {"slab": "The slab has 7 atomic layers, and was built, before its strain, at the bulk's r²SCAN+rVV10 lattice constants. Its lowest two layers are held, as is the underside's ending of H. The top's reconstruction and cover were chosen, and weren't tested against others. For this record DFT relaxed all but the 64 held atoms of the slab's 147 (Si₁₁₃H₃₄), in a periodic cell of 14.91 by 14.91 Å at 90° (2.22 nm²) that is 25 Å high.", "dft": "Plane-wave PAW DFT in our DFT code, with a cutoff of 510 eV (around which the plane waves fade out), the single k-point (0.25, 0.25), Gaussian smearing of 0.02 eV and a dipole correction. Structures were converged on r²SCAN+rVV10's own forces, to 0.03 eV/Å unless a doubt says otherwise, by our optimiser, in which a learned potential only chooses the next point. Each energy is then a single point with a search for lower electronic states, magnetic ones included. The values in HSE06-D3(BJ), rev-vdW-DF2 and RPBE are such single points on r²SCAN+rVV10's structures, and not those methods' own minima or saddles. RPBE has no dispersion term, so can put a state that dispersion binds, as it does a large adsorbed molecule, far too high.", "search": "Paths were searched with the potential PET-MAD (PET-MAD-S 1.6, learned from r²SCAN without spin), with D3(BJ) added. From 4 choices of reacting atoms it relaxed 99 poses with the bonds half made, tried to climb from 6 of them to saddles, and drove the bonds from 10 other starts, and found 15 paths, repeats included. 3 of the lowest paths were then tried in DFT. The record gives one that runs downhill from the gas if there is one, and otherwise the lowest, preferring those without side reactions. Each saddle has a negative curvature in DFT, and was followed down on both sides. A lower path, or another reaction altogether, may exist.", "zero_point_terms": "They are harmonic, from the vibrations of 9 atoms at and around the reacting bonds, with all the others held. Each is for r²SCAN+rVV10's own states, and needn't suit a method whose value is between others.", "warnings": "The optimiser's points go through the program's interface for dynamics, which can warn of a trajectory's energy whenever the search jumps to an unrelated structure. A real change of electronic state at a given structure shows against its single point, and is then listed as a doubt."}, "known_errors": ["This sort of step missed our check against measurements. Against a barrier that we estimated from the measured lifetime of SiH₃ on Si(001) and an assumed prefactor, with zero-point terms added and the lowest of our mechanisms, r²SCAN+rVV10 was 0.34 eV too low (36% of its size). On the same structures the error was 0.34 eV (37%) in HSE06-D3(BJ), 0.53 eV (56%) in rev-vdW-DF2, 0.40 eV (43%) in RPBE.", "In 94 random steps of this kind, a second search with two to four times the tries found a path more than 0.1 eV lower, or one with no barrier, in 6, where barriers averaged 1.0 eV. Six slower ones hadn't ended, and neither search can find a mechanism that wasn't among its routes.", "On our structures, mostly of non-metals, VASP's single points repeated 133 of r²SCAN+rVV10's barriers to 0.008 eV on average (1% of their mean size), and 159 reaction energies to 0.012 eV (1%). A finer k-mesh moved such values by under 0.01 eV on average (under 1%), and by 0.17 eV at most.", "Energies are electronic ones, extrapolated to no smearing, with no zero-point, thermal or entropy terms and no spin–orbit coupling. They hold for this slab and coverage, and the slab's size wasn't varied for this case."], "doubts": ["Some of these results are doubtful; see the notes after them."], "reacting_bonds": {"site_and_mechanism": "the group's H moves to a surface Si atom that is two bonds from its site", "bonds_to_form": ["H147–Si8"], "bonds_to_break": ["Si145–H147"]}, "outcome": "One saddle was found on the path.", "values": [{"quantity": "barrier", "definition": "The energy of the saddle less that of the surface before the step.", "eV": {"r²SCAN+rVV10": 1.07, "HSE06-D3(BJ)": 1.18, "rev-vdW-DF2": 0.99, "RPBE": 1.03}, "agreement": "The slab's 3 methods with dispersion span 0.19 eV, or 18% of r²SCAN+rVV10's value.", "zero_point_term_to_add_eV": {"r²SCAN+rVV10": -0.1}}, {"quantity": "reverse barrier", "definition": "The energy of the saddle less that of the path's end.", "eV": {"r²SCAN+rVV10": 0.94, "HSE06-D3(BJ)": 1.0, "rev-vdW-DF2": 0.77, "RPBE": 0.75}, "agreement": "The slab's 3 methods with dispersion span 0.23 eV, or 24% of r²SCAN+rVV10's value.", "zero_point_term_to_add_eV": {"r²SCAN+rVV10": -0.08}}, {"quantity": "reaction energy", "definition": "The energy of the path's end less that of the surface before the step. It's negative where the step releases energy. The product is the minimum in which this path ends, and may not be the lowest.", "eV": {"r²SCAN+rVV10": 0.13, "HSE06-D3(BJ)": 0.18, "rev-vdW-DF2": 0.22, "RPBE": 0.27}, "agreement": "The slab's 3 methods with dispersion agree on the sign, and span 0.09 eV, or 69% of r²SCAN+rVV10's value. RPBE, without dispersion, has the same sign as r²SCAN+rVV10.", "zero_point_term_to_add_eV": {"r²SCAN+rVV10": -0.02}}, {"quantity": "reaction energy to the lowest product found", "definition": "The same equation's energy, to the lowest product of a separate search over sites and conformers, which a learned potential proposed and DFT relaxed. No path to that product was calculated. This case's series take this value. Its route or site, before it relaxed: the group's H moves to a surface Si atom that is two bonds from its site. In it Si7 is bonded to H147, Si23, Si19 and Si8; Si145 is bonded to H146, Si12, Si11 and Si8; H147 is bonded to Si7.", "eV": {"r²SCAN+rVV10": 0.05, "HSE06-D3(BJ)": 0.13, "rev-vdW-DF2": 0.05, "RPBE": 0.1}, "agreement": "The slab's 3 methods with dispersion agree on the sign, and span 0.08 eV. RPBE, without dispersion, has the same sign as r²SCAN+rVV10."}], "rate_constants": {"about": "log₁₀ of rates in s⁻¹ over one saddle at one site, by harmonic transition-state theory. Each takes its method's energies, and r²SCAN+rVV10's quantum vibrations of the atoms that the zero-point terms cover, with those under 50 cm⁻¹ raised to that. The spread is that of the methods with dispersion. It isn't the whole error, since tunnelling, other paths, anharmonic motion and the other atoms' entropy are left out. None is given where a barrier is too low for the theory, or from a molecule that the method binds by under 3kT. They haven't been checked against measurements, and aren't rates of growth or etching.", "tables": [{"of": "From the surface before the step over the saddle.", "rates": [{"celsius": 400, "log10_per_second": {"r²SCAN+rVV10": 5.4, "HSE06-D3(BJ)": 4.6, "rev-vdW-DF2": 6.0, "RPBE": 5.8}, "spread_in_decades": 1.4}, {"celsius": 600, "log10_per_second": {"r²SCAN+rVV10": 7.2, "HSE06-D3(BJ)": 6.5, "rev-vdW-DF2": 7.6, "RPBE": 7.4}, "spread_in_decades": 1.1}, {"celsius": 800, "log10_per_second": {"r²SCAN+rVV10": 8.3, "HSE06-D3(BJ)": 7.7, "rev-vdW-DF2": 8.6, "RPBE": 8.5}, "spread_in_decades": 0.9}, {"celsius": 1000, "log10_per_second": {"r²SCAN+rVV10": 9.0, "HSE06-D3(BJ)": 8.6, "rev-vdW-DF2": 9.3, "RPBE": 9.2}, "spread_in_decades": 0.7}]}, {"of": "Backwards from the path's end over the saddle.", "rates": [{"celsius": 400, "log10_per_second": {"r²SCAN+rVV10": 6.4, "HSE06-D3(BJ)": 5.9, "rev-vdW-DF2": 7.6, "RPBE": 7.8}, "spread_in_decades": 1.7}, {"celsius": 600, "log10_per_second": {"r²SCAN+rVV10": 7.9, "HSE06-D3(BJ)": 7.6, "rev-vdW-DF2": 8.8, "RPBE": 9.0}, "spread_in_decades": 1.2}, {"celsius": 800, "log10_per_second": {"r²SCAN+rVV10": 8.9, "HSE06-D3(BJ)": 8.6, "rev-vdW-DF2": 9.6, "RPBE": 9.7}, "spread_in_decades": 1.0}, {"celsius": 1000, "log10_per_second": {"r²SCAN+rVV10": 9.5, "HSE06-D3(BJ)": 9.3, "rev-vdW-DF2": 10.2, "RPBE": 10.3}, "spread_in_decades": 0.9}]}]}, "notes": ["HSE06-D3(BJ)'s values are less sure, since the program warned of the surface before the step, the saddle and the path's end (dispersion reference change)."], "states": {"about": "All of these are r²SCAN+rVV10's, unless a key names another method. An atom's number is its place in the cell, and a bonded neighbour is any atom within about 1.3 times the sum of the covalent radii, which at a saddle can be a mere contact. Energies count from the surface before the step, with any arriving gas far away. An imaginary wavenumber is from DFT's curvature along a direction that the optimiser's model gave, so its size is a lower limit. Stiff vibrations are the harmonic ones above 1300 cm⁻¹, of the atoms around the reacting bonds alone. Bader's charges are left out where their basins were doubtful, and on a slab with covalent bonds between like atoms, where their signs can mislead. Löwdin's are on another scale, and are too positive by the electrons that their orbitals miss, as their mean shows. Atoms' moments are Hirshfeld's. A slab's gap and edges are those of the whole thin slab at its k-points, surface states and underside included, so they aren't the material's own. Those points omit Γ, so they can overstate even the slab's gap, and serve only to compare states. The dipole is the whole cell's, and is positive where its positive end is on top.", "in_order": [{"state": "the surface before the step", "is": "a minimum", "energy_eV": 0.0, "lengths_Å": {"H147–Si8": 3.69, "Si145–H147": 1.48}, "stiff_vibrations_per_cm": [2204, 2231], "bonded_neighbours_Å": {"Si8": "Si7 2.33, Si20 2.37, Si24 2.37", "Si145": "H146 1.48, H147 1.48, Si12 2.31, Si11 2.32", "H147": "Si145 1.48"}, "loewdin_charges_e": {"Si8": -0.13, "Si145": 0.36, "H147": -0.03, "mean of all atoms": 0.04}, "gap_eV": {"r²SCAN+rVV10": 0.88, "HSE06-D3(BJ)": 1.28}, "band_edges_from_the_vacuum_eV": {"r²SCAN+rVV10": {"highest_filled": -5.3, "lowest_empty": -4.42}, "HSE06-D3(BJ)": {"highest_filled": -5.48, "lowest_empty": -4.2}}, "dipole_e_Å": -0.11}, {"state": "the path's start", "is": "a minimum", "energy_eV": 0.0, "lengths_Å": {"H147–Si8": 3.71, "Si145–H147": 1.48}}, {"state": "the saddle", "is": "a saddle", "energy_eV": 1.07, "lengths_Å": {"H147–Si8": 1.66, "Si145–H147": 2.05}, "angles_deg": {"Si145–H147–Si8": 134}, "imaginary_wavenumber_per_cm": 790, "stiff_vibrations_per_cm": [2114], "bonded_neighbours_Å": {"Si8": "H147 1.66, Si24 2.35, Si7 2.35, Si20 2.38", "Si145": "H146 1.50, Si12 2.30, Si11 2.34", "H147": "Si8 1.66"}, "loewdin_charges_e": {"Si8": 0.02, "Si145": 0.12, "H147": 0.0, "mean of all atoms": 0.04}, "gap_eV": {"r²SCAN+rVV10": 0.53, "HSE06-D3(BJ)": 0.84}, "dipole_e_Å": -0.19}, {"state": "the path's end", "is": "a minimum", "energy_eV": 0.13, "lengths_Å": {"H147–Si8": 1.49, "Si145–H147": 4.15}, "stiff_vibrations_per_cm": [2033, 2178], "bonded_neighbours_Å": {"Si8": "H147 1.49, Si20 2.33, Si24 2.33, Si7 2.38", "Si145": "H146 1.52, Si11 2.32, Si12 2.32", "H147": "Si8 1.49"}, "loewdin_charges_e": {"Si8": 0.18, "Si145": 0.05, "H147": -0.03, "mean of all atoms": 0.04}, "moments_muB": {"cell": 0.0, "Si7": -0.56, "Si145": 0.28, "Si11": 0.17, "Si12": 0.17}, "gap_eV": {"r²SCAN+rVV10": 0.63, "HSE06-D3(BJ)": 0.95}, "dipole_e_Å": -0.24}]}, "structures": {"about": "Positions in Å of the reacting groups and the atoms that hold them, with the vacuum along +z. The slab is periodic in its plane, so two bonded atoms may be printed a cell apart. The minima and saddles are r²SCAN+rVV10's.", "the path's start": "Si7 8.52 3.68 14.75; Si8 10.72 3.72 15.53; Si11 8.14 7.45 15.16; Si12 10.61 7.46 15.10; Si20 11.11 1.98 13.98; Si24 11.08 5.48 13.98; Si145 9.42 7.46 17.09; H146 9.38 8.71 17.89; H147 9.39 6.24 17.92", "the saddle": "Si7 8.31 3.65 14.68; Si8 10.54 3.85 15.36; Si11 8.15 7.31 15.30; Si12 10.62 7.47 15.14; Si20 11.18 1.97 14.05; Si24 11.08 5.59 13.88; Si145 9.58 6.67 17.03; H146 9.57 7.60 18.21; H147 10.30 4.78 16.72", "the path's end": "Si7 8.12 3.71 15.15; Si8 10.50 3.72 15.22; Si11 8.06 7.46 15.19; Si12 10.61 7.46 15.16; Si20 11.10 1.88 13.91; Si24 11.10 5.57 13.94; Si145 9.35 7.42 17.11; H146 9.35 8.92 17.30; H147 11.09 3.69 16.58"}, "notes_on_the_results": {"doubts": ["The program warned of the lowest product in HSE06-D3(BJ) (dispersion reference change).", "A lower electronic state turned up at the path's end, and was relaxed there. The path itself was followed in a higher one."]}, "run_times": ["relaxations with the learned potential PET-MAD and D3(BJ) (147 atoms): 24 s on 8 vCPUs (AMD EPYC).", "r²SCAN+rVV10 relaxation in our DFT code, with the learned potential PET-MAD choosing the steps, 8 runs (147 to 149 atoms): 68 to 574 s each on 16 vCPUs (AMD EPYC, Intel Xeon).", "r²SCAN+rVV10 single point in our DFT code, with a search for lower electronic states, 10 runs (147 atoms): 161 to 498 s each on 16 vCPUs (AMD EPYC, Intel Xeon).", "search for the step's paths with the learned potential PET-MAD and D3(BJ) (147 atoms): 840 s on 16 vCPUs (AMD EPYC).", "r²SCAN+rVV10 search for saddles and their ends in our DFT code, with the learned potential PET-MAD choosing the steps (147 atoms): 2,579 s on 16 vCPUs (Intel Xeon).", "rev-vdW-DF2 single point in our DFT code, with a search for lower electronic states, 2 runs (147 atoms): 87 to 101 s each on 16 vCPUs (Intel Xeon).", "RPBE single point in our DFT code, with a search for lower electronic states, 2 runs (147 atoms): 93 to 132 s each on 16 vCPUs (AMD EPYC, Intel Xeon).", "HSE06-D3(BJ) single point in our DFT code, with a search for lower electronic states (147 atoms): 19 s on one H200.", "rev-vdW-DF2 single points on 2 structures in our DFT code, with a search for lower electronic states (147 atoms): 277 s on 16 vCPUs (AMD EPYC).", "RPBE single points on 2 structures in our DFT code, with a search for lower electronic states (147 atoms): 193 s on 16 vCPUs (AMD EPYC).", "HSE06-D3(BJ) single points on 2 structures in our DFT code, with a search for lower electronic states (147 atoms): 37 s on one H200.", "r²SCAN+rVV10 force constants by finite differences in our DFT code, 3 runs (147 atoms): 664 to 3,782 s each on 16 vCPUs (AMD EPYC).", "search for the lowest product with the learned potential PET-MAD and D3(BJ) (147 atoms): 515 s on 16 vCPUs (AMD EPYC).", "HSE06-D3(BJ) single point in our DFT code, with a search for lower electronic states (147 atoms): 1,046 s on 16 vCPUs (Intel Xeon)."]}